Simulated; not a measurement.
{"formula": "CdGeAsP", "space_group": "I2_12_12_1", "property": "point defect", "of": {"defect": "Gd on Cd's site"}, "method": {"name": "r²SCAN supercell at one k-point, searched from several starting structures in PBEsol, corrected for its size, and set against HSE06's band edges, with the 4f electrons of Gd held in the core, as many as Gd³⁺ has, but put in the valence for a final correction to the energy", "program": "VASP 6.6.1, with our DFT code for the band edges and the permittivity, and pydefect 0.10.1 for the correction", "known_error": "This sort of defect wasn't checked systematically, but donors' levels deeper than 0.1 eV were 0.4 eV from measured ones on average, and anion vacancies' 0.6 eV; any level at which the 4f shell of Gd gains or loses an electron is missing, and so is any charge that needs one; formation energies were 0.5 eV off for Schottky and Frenkel pairs, nearly all in halides, and a like calculation of neutral oxygen vacancies was 0.8 eV off. The correction for Gd's 4f electrons hasn't been checked against measurement."}, "notes": ["Charges from +1 to −3 were calculated, in a supercell of 48 atoms whose images lie 10.8 Å apart. There, at one mean-value k-point, away from Γ, VASP relaxed 21 defect structures with PBEsol, and then, with r²SCAN, the best at each charge that the defect held. A relaxation stops, often at its first step in the second functional, once it is predicted to gain under 4 meV more in the first or 8 meV in the second, and that gain is counted. One that runs out of steps may have up to 50 meV left. The size correction (after Kumagai and Oba) uses a static permittivity of 14.8 to 14.9 by axis.", "Only the nearest neighbours are listed, so longer bonds may be left out."], "values": {"host_band_gap_eV": 1.05, "stable_charges": [1, 0], "transition_levels": [{"charges": "+1/0", "above_valence_band_eV": 1.05, "below_conduction_band_eV": 0.0, "kind": "shallow donor"}], "formation_energy_with_fermi_level_at_valence_band_top_eV": {"+1": 1.27, "0": 2.31, "-1": null}, "formation_energy_with_fermi_level_in_mid_gap_eV": 1.79, "growth_for_these_energies": {"favours_the_defect": "most", "chemical_potentials_from_elements_at_0_K_eV": {"Gd": -3.42, "Cd": -0.36}, "in_equilibrium_with": ["the phases into which the crystal would decompose, in its place", "solid CdGeAs₂ from the Materials Project", "solid CdGeP₂ from the Materials Project", "solid GeAs from the Materials Project", "solid GdP from the Materials Project"]}}, "structure": {"cell": {"a": 5.821, "b": 5.907, "c": 11.077}, "sites": [["Cd", "4c", 0, 0.25, 0.1162], ["Ge", "4c", 0, 0.25, 0.622], ["As", "4a", 0.2748, 0, 0.25], ["P", "4b", 0.25, 0.5369, 0]], "relaxed_in": "r²SCAN", "starting_structure": "a calculated one from the Materials Project"}, "ground_state": {"method": "r²SCAN", "program": "our DFT code", "energy_above_hull_meV_per_atom": 6, "magnetic_order": "none"}, "notes_on_the_results": {"notes": ["Aligned by the mean electrostatic potential, HSE06's valence-band top lies 0.21 eV below r²SCAN's, and its conduction-band bottom 0.17 eV above r²SCAN's, whose gap is 0.67 eV with the supercell's settings. Unless it is said below, a deep level stays put while those edges move, so its depth changes by that edge's shift.", "The level (+1/0) is shallow: no deeper state of its electron was found by a search that began in PBEsol, and a hydrogen-like model with a calculated band mass of 0.083 free-electron masses binds it by under 0.01 eV. No negative state was found to be stable in the gap (though the crossing (+1/−1) lies only 0.27 eV inside the conduction band).", "At a charge of +1, it has 2 P at 2.72 Å and 2 As at 2.78 Å, where Cd had 2 P at 2.58 Å and 2 As at 2.63 Å.", "At a charge of −1 it or the atoms near it can rearrange, but the best such structure that was found misses being stable by 0.55 eV where it comes nearest: it has 2 P at 2.71 to 2.79 Å, 1 Ge at 2.89 Å and 4 As at 3.03 to 3.38 Å, where Cd had 2 P at 2.58 Å and 2 As at 2.63 Å, and lies 1.3 Å off the site, and one P atom has moved 0.9 Å away from the defect's site.", "These energies put the crystal 6 meV per atom above its competing phases of other formulas, which is within the functional's error, so it is taken as level with them, which narrows the chemical potentials' range or fixes them.", "At a charge of −3 at least one starting structure didn't settle, or rearranged the whole cell, and is left out. The 4f electrons of Gd are held in the core, so any band edge, level or trapping that they would bring is left out. But the competing phases have those electrons in the valence. So VASP repeated the finished supercell that way at a charge of +1, with the atoms held and seven more unpaired electrons, and likewise the ferromagnetic metal. That moved the formation energy by +0.18 eV at +1, which the energies here include. The change at +1 is taken to hold at a charge of 0 too, where Gd's own state is much the same. The change wasn't calculated at charges of −1, −2 and −3, where Gd's share of the defect's electrons, or of their spin, may differ. An energy or a crossing that is quoted there borrows another charge's change. That matters most where Gd has an unpaired electron, which may gain a few tenths of an eV by aligning with the 4f spin. Each charge's spin and structure were chosen with the 4f electrons still in the core.", "With the Fermi level at the valence-band top, the formation energy is roughly 3.92 eV at a charge of −1, roughly 5.51 eV at −2 and roughly 7.20 eV at −3. By these runs those charges are never stable, and in a larger cell the defect may not keep them.", "The remaining notes are on the crystal's structure and ground state.", "At its size, the gap in r²SCAN is typically 20 to 40% too narrow, by our tests, and can be under half the real one."]}, "run_times": {"this_property": ["Our DFT code, r²SCAN single point (8 atoms, 48 k-points): 10 s on 4 vCPUs (Intel Xeon Platinum 8259CL).", "Our DFT code, HSE06 single point with band energies (8 atoms, 75 k-points, bands at 3 k-points): 67 s on 16 vCPUs (AMD EPYC).", "Our DFT code, r²SCAN single point with band energies (8 atoms, 5×5×5 k-mesh, bands at 4 k-points): 13 s on 4 vCPUs (Intel Xeon).", "Our DFT code, r²SCAN DFPT Γ-point phonons, permittivity and Born charges with their ground state (8 atoms, 200 k-points, further k-points of its own for the field's response): 2.5 min on 16 vCPUs (AMD EPYC).", "pydefect, finite-size charge corrections, 24 runs: 2 to 3 s each on 4 vCPUs, summing to 49 s.", "Its runs, timed or not, include those on the perfect crystal, and any on an element, but not those behind its hull of competing phases."]}}